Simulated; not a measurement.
{"formula": "La2Pd3ZnAl4", "space_group": "P-4m2", "property": "relaxed structure and formation energy", "method": {"name": "r²SCAN", "program": "dft", "known_error": "On alloys and other crystals with few anions or none in our tests, it missed measured formation enthalpies by 0.05 eV per atom and volumes by 1.5% on average. Its competing phases and elements may have used any of our builds. Put on one zero, their energies agreed within 0.13 meV per atom in nine of ten, but about one magnetic run in fifty ended in another state."}, "notes": ["A learned potential took the relaxation's first steps, and DFT finished it. No distortion of lower symmetry was looked for, except any that an order of spins or orbitals brings, so the crystal may be unstable against one.", "The hull is built from a list of measured and predicted phases of these elements, in the same method. Most of those were relaxed by a learned potential and then loosely by DFT, which in a few left the potential's cell as it was.", "In our tests the cohesive energies of 22 transition metals missed by 0.4 eV per atom on average, and a compound carries its elements' errors in proportion.", "The states at the Fermi level are averaged over about 0.1 eV.", "A label such as Pd1 counts that element's sites, in the structure's order.", "Our list of phases has no other structure of this formula, so none was compared."], "values": {"formation_energy_eV_per_atom": -0.781, "energy_above_hull_meV_per_atom": 33, "cohesive_energy_eV_per_atom": 4.38, "band_gap_eV": 0.0, "states_at_fermi_level_per_eV_per_atom": 0.77, "unenhanced_sommerfeld_coefficient_mJ_per_K2_per_mol_of_atoms": 1.82, "density_g_per_cm3": 6.45, "volume_Å3_per_atom": 19.85, "magnetic_order": "none", "dimensions_of_bonding": 3, "is_polar": false, "nearest_neighbours_Å": {"Pd–Al": 2.51, "Zn–Al": 2.57, "La–Al": 3.33}, "neighbours": {"La": "8 Al (4 at 3.33 and 4 at 3.41 Å), 6 Pd (2 at 3.35 and 4 at 3.38 Å) and 2 Zn at 3.35 Å", "Pd1": "4 Al at 2.57 Å, 4 Zn at 3.11 Å and 4 La at 3.35 Å [distorted cuboctahedron]", "Pd2": "5 Al (1 at 2.51 and 4 at 2.55 Å) and 4 La at 3.38 Å", "Zn": "4 Al at 2.57 Å, 4 Pd at 3.11 Å and 4 La at 3.35 Å [distorted cuboctahedron]", "Al1 and Al2": "4 Pd at 2.55 Å, 4 Al at 3.11 Å and 4 La at 3.41 Å", "Al3": "3 Pd (1 at 2.51 and 2 at 2.57 Å), 2 Zn at 2.57 Å and 4 La at 3.33 Å"}, "lowest_mixture_of_other_formulas": [{"formula": "LaPd2Al3", "space_group": "P6/mmm", "share_of_atoms": 0.8, "formation_energy_eV_per_atom": -0.877, "structure_is_from": "the Materials Project"}, {"formula": "LaZn2", "space_group": "Imma", "share_of_atoms": 0.1, "formation_energy_eV_per_atom": -0.4, "structure_is_from": "the Materials Project"}, {"formula": "LaPdZn", "space_group": "Pnma", "share_of_atoms": 0.1, "formation_energy_eV_per_atom": -0.723, "structure_is_from": "the Materials Project"}], "energy_above_that_mixture_meV_per_atom": 33}, "structure": {"cell": {"a": 4.395, "c": 10.272}, "sites": [["La", "2g", 0, 0.5, 0.246], ["Pd", "1a", 0, 0, 0], ["Pd", "2g", 0, 0.5, 0.6256], ["Zn", "1b", 0.5, 0.5, 0], ["Al", "1c", 0.5, 0.5, 0.5], ["Al", "1d", 0, 0, 0.5], ["Al", "2g", 0, 0.5, 0.8703]], "relaxed_in": "r²SCAN", "before_relaxation": {"source": "a calculated one from the Alexandria database", "space_group": "P-4m2", "cell": {"a": 4.368, "c": 10.51}, "sites": [["La", "2g", 0, 0.5, 0.2484], ["Pd", "1a", 0, 0, 0], ["Pd", "2g", 0, 0.5, 0.6284], ["Zn", "1b", 0.5, 0.5, 0], ["Al", "1c", 0.5, 0.5, 0.5], ["Al", "1d", 0, 0, 0.5], ["Al", "2g", 0, 0.5, 0.8696]]}}, "notes_on_the_results": {"notes": ["The formation energy is relative to double hcp La, fcc Pd (ferromagnetic in r²SCAN, unlike the real metal; the moments lower that metal by about 10 meV per Pd atom), hcp Zn and fcc Al.", "No lower state came from starting with parallel or opposed spins."]}, "run_times": {"relaxation_and_ground_state": ["The learned potential PET-MAD, first guess at the structure, which DFT may not use (10 atoms): 10 s on 4 vCPUs (AMD EPYC).", "r²SCAN single point, 8 runs (10 atoms): from 7 s (192 k-points, light settings) to 28 s (64 k-points, spin-polarised) on 4 vCPUs (AMD EPYC), summing to 1.9 min.", "r²SCAN single point, 4 runs (20 atoms, spin-polarised, light settings): from 18 s (98 k-points) to 23 s (96 k-points) on 16 vCPUs (AMD EPYC), summing to 80 s.", "r²SCAN relaxation (10 atoms, 196 k-points, 4 steps): 24 s on 4 vCPUs (AMD EPYC).", "r²SCAN single point with band energies (10 atoms, 256 k-points, bands at 115 k-points): 13 s on 16 vCPUs (AMD EPYC).", "Together these used 35 vCPU-minutes."]}}